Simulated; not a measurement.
{"formula": "BaVOF4", "space_group": "Pca2_1", "property": "orbital make-up of the electronic states", "method": {"name": "r²SCAN+U (U = 1 eV on V), with Löwdin's projections of the states", "program": "our DFT code", "known_error": "In our tests on eleven compounds of Cr to Ni, VASP's U, which acts on other orbitals than our DFT code's, gave the d states 1 to 9 points more of the valence edge, in one made the lowest empty state another band's, and moved the d states' centre up by up to 0.4 eV and the anion's p down by up to 0.6 in the five where those were compared, while another choice of orbitals often changes a share by 10 to 60% of itself."}, "notes": ["Our DFT code projects the states on free atoms' orbitals, made orthogonal by Löwdin's method, and our own script averages over energy, so counts and shares are approximate.", "A shell's centre is the mean energy of the middle 80% of its filled states, over all its element's atoms, and its marks are the means around their 10% and 90% points. Its count includes its share of the bonds, so a formally empty shell has one too.", "What a shell has below the lowest energy that is counted, as in the 2s bands of N, O and F, is left out, so its count can be short.", "Energies are from the valence-band top, and states are counted down to −12 eV, or −17 for Ba 5p. A shell may have gaps between its marks, so its centre is a mean and needn't be a level. Weight in a distant band can pull a mark far out, and the centre too.", "The U lowers the filled states of the shell that it acts on and raises the empty ones, so these figures depend on its size.", "The shares of the highest filled and the lowest empty state are means over any states that are degenerate with them. Those within 0.3 eV can differ, since a flatter band nearby can outweigh that state.", "The rest of the states lies in shells that aren't named, such as most elements' outer s, or in no orbital, as between the atoms. Most metals' empty p shells aren't projected on, so their neighbours' counts and shares take in part of that weight.", "The empty d shell of Ba is projected on for the shares, and not for the counts.", "The d shell of Ba is wide enough to take in part of the neighbours' states, so its weight in the filled states can be too high.", "These states are calculated without spin–orbit coupling, which would split Ba 5p.", "The remaining notes are on the crystal's structure and ground state.", "In our tests on five chlorides and bromides, the gap in r²SCAN with a U was up to 1.5 eV too narrow. We have tested no fluoride, whose gap may be several eV too narrow.", "r²SCAN+U can choose the wrong magnetic order, or give one to a crystal that really has none.", "A U can give moments to a compound with one d electron that really has none, as it does the metal SrVO₃, and VO₂, whose ions really pair."], "caution": "The crystal's structure or ground state is in some doubt; see the notes after the results.", "values": {"filled_shells": {"Ba 5p": {"electrons_per_atom": 6.0, "centre_eV": -10.95, "lower_mark_eV": -11.1, "upper_mark_eV": -9.9}, "V 3d": {"electrons_per_atom": 2.8, "centre_eV": -3.66, "lower_mark_eV": -5.6, "upper_mark_eV": 0.0}, "O 2p": {"electrons_per_atom": 4.8, "centre_eV": -3.67, "lower_mark_eV": -5.6, "upper_mark_eV": -2.3}, "F 2p": {"electrons_per_atom": 5.7, "centre_eV": -3.96, "lower_mark_eV": -5.3, "upper_mark_eV": -2.8}}, "shares_within_0.3_eV_of_the_valence_band_top_percent": {"V 3d": 76, "F 2p": 18, "O 2p": 3, "Ba 5d": 1, "the rest": 2}, "shares_within_0.3_eV_of_the_conduction_band_bottom_percent": {"V 3d": 79, "O 2p": 11, "F 2p": 7, "Ba 5d": 1, "the rest": 2}, "shares_of_the_highest_filled_state_percent": {"V 3d": 76, "F 2p": 20, "O 2p": 3, "the rest": 1}, "shares_of_the_lowest_empty_state_percent": {"V 3d": 79, "O 2p": 12, "F 2p": 6, "Ba 5d": 1, "the rest": 1}, "other_spins_edge_below_the_valence_band_top_eV": 2.02, "other_spins_edge_above_the_conduction_band_bottom_eV": 0.82, "top_and_bottom_have_opposite_spins": false}, "structure": {"cell": {"a": 13.657, "b": 5.195, "c": 5.451}, "sites": [["Ba", "4a", 0.0951, 0.2382, 0], ["V", "4a", 0.1747, 0.7993, 0.4964], ["O", "4a", 0.2466, 0.9277, 0.2707], ["F", "4a", 0.0801, 0.6618, 0.2727], ["F", "4a", 0.0824, 0.684, 0.7476], ["F", "4a", 0.0865, 0.0901, 0.5058], ["F", "4a", 0.2326, 0.4775, 0.5287]], "relaxed_in": "r²SCAN+U (U = 1 eV on V)", "starting_structure": "a guess, made by putting other elements into another crystal's structure, and relaxing or resizing it with learned potentials"}, "ground_state": {"method": "r²SCAN+U", "program": "our DFT code", "energy_above_hull_meV_per_atom": 0, "magnetic_order": "ferromagnetic", "kind_of_order_is_decided_in_this_method": false}, "notes_on_the_results": {"notes": ["The highest energy at which Ba 5p holds most of the states is −10.77 eV, and the next band begins 4.95 eV above that.", "The remaining notes are on the crystal's structure and ground state.", "The magnetic order is undecided, since the lowest states are too close to rank with confidence.", "The electrons with a U may settle in several states, and this is the lowest that a search found in this cell."]}, "run_times": {"this_property": ["Our DFT code, r²SCAN+U single point with density of states, 2 runs (28 atoms, 75 k-points, 440-point k-mesh for the density of states, spin-polarised): 3.3 to 3.6 min each on 16 vCPUs (AMD EPYC).", "Of these, the runs added for the analysis of the shells (methods run: r²SCAN+U) used 57 vCPU-minutes.", "Of these, the runs added for the analysis of the band edges (methods run: r²SCAN+U) used 52 vCPU-minutes.", "A calculation may also rest on runs that weren't added for it."]}}